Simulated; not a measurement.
{"formula": "Rb3InPu3S8", "space_group": "R-3m", "property": "electric field gradients and quadrupole couplings", "method": {"name": "r²SCAN+rVV10", "program": "dft", "known_error": "In our tests on 74 crystals, none a known magnet or with a U, 83 quadrupole couplings lay typically 10% from the measured ones, but small ones can be far off, and in four salts with nearly degenerate d orbitals Fe's Mössbauer splittings were mostly 1.6 to 3 times too large."}, "notes": ["The gradients are for atoms at rest. Vzz is the tensor's principal value of largest size. A coupling is the size of eQVzz/h, for the isotope's tabulated quadrupole moment Q (Stone, IAEA, INDC(NDS)-0833, 2021). A site's number counts its element's sites in the structure's order.", "Spin–orbit coupling is left out, which can move the gradients at and beside In and Pu. In our tests it moved some heavy elements' by next to nothing, and Bi's in Bi₂Se₃ by over half.", "The gradients are those of the magnetic state, whose order, uneven filling of the orbitals or slight distortion can give a site a gradient or an asymmetry that the structure's symmetry forbids. Where it makes a site's atoms differ, the largest is given. An NQR line leaves out the hyperfine field of that order, which would split it.", "The remaining notes are on the crystal's structure and ground state.", "A partly filled 5f shell has several states in r²SCAN, and a calculation can end in one that is up to 0.1 eV per atom above the lowest, with another gap and another ranking of the magnetic orders.", "r²SCAN+rVV10 can give a metal moments that are too large, or that the real one lacks, and can choose the wrong order."], "caution": "Some of these results are doubtful; see the notes after them.", "structure": {"cell": {"a": 8.071, "c": 23.102}, "sites": [["Rb", "9d", 0.5, 0, 0.5], ["In", "3a", 0, 0, 0], ["Pu", "9e", 0.5, 0, 0], ["S", "6c", 0, 0, 0.2684], ["S", "18h", 0.1618, 0.8382, 0.0622]], "relaxed_in": "r²SCAN+rVV10", "starting_structure": "a calculated one from the Alexandria database"}, "values": {"sites": {"Rb": {"Vzz_1e21_V_per_m2": -6.24, "asymmetry": 0.41, "isotope": "87Rb", "quadrupole_coupling_size_MHz": 20.1, "highest_NQR_line_MHz": 10.3}, "In": {"Vzz_1e21_V_per_m2": 0.53, "asymmetry": 0.0, "Vzz_axis": "along c", "isotope": "115In", "quadrupole_coupling_size_MHz": 9.94, "highest_NQR_line_MHz": 1.66}, "Pu": {"Vzz_1e21_V_per_m2": null}, "S1": {"Vzz_1e21_V_per_m2": -0.23, "asymmetry": 0.0, "isotope": "33S", "quadrupole_coupling_size_MHz": 0.387, "highest_NQR_line_MHz": 0.194}, "S2": {"Vzz_1e21_V_per_m2": 4.55, "asymmetry": 0.05, "isotope": "33S", "quadrupole_coupling_size_MHz": 7.63, "highest_NQR_line_MHz": 3.82}}}, "ground_state": {"method": "r²SCAN+rVV10", "program": "dft", "energy_above_hull_meV_per_atom": 34, "magnetic_order": "ferromagnetic", "kind_of_order_is_decided_in_this_method": false}, "notes_on_the_results": {"notes": ["In 10²¹ V/m², Vzz comes out as +17.7 (asymmetry 0.52) at Pu. That isn't given as a value, since the f shell may be partly filled, and this calculation can't be relied on for which of its orbitals are filled.", "By Löwdin's projections, In's p orbital along the axis of Vzz holds 0.53 electrons, and the two across it 0.51 each on average. These counts move charge from anions to cations, so they compare only between sites with like neighbours, and to about 0.03 electron. In our tests an imbalance of under 0.2 electron followed the gradient poorly.", "At Rb, S1 and S2, a coarser mesh of k-points may change the gradient by up to a quarter, or by 0.04 × 10²¹ V/m² where it is small.", "The remaining notes are on the crystal's structure and ground state.", "The ground state's moments on plutonium are the spins alone, without the orbital moments that spin–orbit coupling brings. The real moments on plutonium, and their order, may be quite different, or they may vanish.", "The magnetic order is undecided, since the lowest states are too close to rank with confidence.", "The ground state's Fermi level lies less than 0.1 eV below a gap of about 0.4 eV, with 1 hole between them for every 15 atoms. r²SCAN puts the filled 5f levels of plutonium too high and the empty ones too low, which can close a gap, and then makes its magnetic order unreliable.", "Spin–orbit coupling takes the ground state's density of states at the Fermi level from 0.55 to 0.68 per eV per atom."]}, "run_times": {"this_property": ["r²SCAN+rVV10 single point with electric field gradients, 2 runs (15 atoms, spin-polarised): 75 s (6×6×6 k-mesh) and 2.9 min (448 k-points) on 16 vCPUs (Intel Xeon).", "r²SCAN+rVV10 single point (15 atoms, 6×6×6 k-mesh, spin-polarised): 1.7 min on 16 vCPUs (Intel Xeon).", "Together these used 94 vCPU-minutes."]}}